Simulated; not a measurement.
{"formula": "MgIn3", "space_group": "I4/mmm", "property": "relaxed structure and formation energy", "method": {"name": "r²SCAN", "program": "dft", "known_error": "On alloys and other crystals with few anions or none in our tests, it missed measured formation enthalpies by 0.05 eV per atom and volumes by 1.5% on average. Its competing phases and elements may have used any of our builds. Put on one zero, their energies agreed within 0.13 meV per atom in nine of ten, but about one magnetic run in fifty ended in another state."}, "notes": ["A learned potential took the relaxation's first steps, and DFT finished it. No distortion of lower symmetry was looked for, except any that an order of spins or orbitals brings, so the crystal may be unstable against one.", "The hull is built from a list of measured and predicted phases of these elements, in the same method. Most of those were relaxed by a learned potential and then loosely by DFT, which in a few left the potential's cell as it was.", "The states at the Fermi level are averaged over about 0.1 eV.", "A label such as In1 counts that element's sites, in the structure's order.", "The formation energy is relative to hcp Mg and tetragonal In.", "The relaxed crystal is itself among the listed phases, one from the Materials Project."], "caution": "Some of these results are doubtful; see the notes after them.", "values": {"formation_energy_eV_per_atom": -0.065, "energy_above_hull_meV_per_atom": 19, "cohesive_energy_eV_per_atom": 2.29, "band_gap_eV": 0.0, "states_at_fermi_level_per_eV_per_atom": 0.36, "unenhanced_sommerfeld_coefficient_mJ_per_K2_per_mol_of_atoms": 0.85, "density_g_per_cm3": 6.29, "volume_Å3_per_atom": 24.34, "magnetic_order": "none", "dimensions_of_bonding": 3, "is_polar": false, "nearest_neighbours_Å": {"In–In": 3.22, "Mg–In": 3.22}, "neighbours": {"Mg": "12 In (4 at 3.22 and 8 at 3.27 Å) [cuboctahedron]", "In1": "4 Mg at 3.22 Å and 8 In at 3.27 Å [cuboctahedron]", "In2": "8 In (4 at 3.22 and 4 at 3.27 Å) and 4 Mg at 3.27 Å [cuboctahedron]"}, "lowest_mixture_of_other_formulas": [{"formula": "Mg2In5", "space_group": "P4/mbm", "share_of_atoms": 0.875, "formation_energy_eV_per_atom": -0.096, "structure_is_by_analogy": true}, {"formula": "In", "share_of_atoms": 0.125}], "energy_above_that_mixture_meV_per_atom": 19}, "structure": {"cell": {"a": 4.553, "c": 9.39}, "sites": [["Mg", "2a", 0, 0, 0], ["In", "2b", 0, 0, 0.5], ["In", "4d", 0, 0.5, 0.25]], "relaxed_in": "r²SCAN", "before_relaxation": {"source": "a calculated one from the Alexandria database", "space_group": "I4/mmm", "cell": {"a": 4.532, "c": 9.792}, "sites": [["Mg", "2a", 0, 0, 0], ["In", "2b", 0, 0, 0.5], ["In", "4d", 0, 0.5, 0.25]]}}, "notes_on_the_results": {"notes": ["Another structure of this formula, one from the Materials Project in space group Pm-3m, lies 4 meV per atom below the crystal, which counts as a tie, and has nearly the same volume.", "No moments survive from a start with parallel spins."]}, "run_times": {"relaxation_and_ground_state": ["The learned potential PET-MAD, first guess at the structure, which DFT may not use (4 atoms): 13 s on 4 vCPUs (Intel Xeon).", "r²SCAN single point, 3 runs (4 atoms): from 4 s (400 k-points, light settings) to 17 s (5×5×5 k-mesh, spin-polarised) on 4 vCPUs (Intel Xeon), summing to 27 s.", "r²SCAN relaxation, 2 runs (4 atoms, 400 k-points): 7 s (4 steps) and 17 s (10 steps) on 4 vCPUs (Intel Xeon).", "r²SCAN relaxation (4 atoms, 2,304 k-points, 7 steps): 14 s on 16 vCPUs (Intel Xeon).", "r²SCAN single point with band energies (4 atoms, 432 k-points, bands at 199 k-points): 6 s on 4 vCPUs (AMD EPYC).", "Together these used 8.4 vCPU-minutes."]}}